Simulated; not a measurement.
{"series": "NH₂, at the dangling bond that H159 leaves in a stack of Si₃N₄ on the polar faces of Al₀.₂₅Ga₀.₇₅N, and in stacks of the same bonding, by the channel's share of Al", "what_changes": "the channel's share of Al", "about": "These values are gathered from the members' own records, and the series may have further members that aren't given here. A pair of members is compared in the methods that have both. The methods disagree on it if two put it in opposite orders, each by more than any stated margin, and it's otherwise too close to tell if one is within that margin. Signs are counted likewise. A percentage is null where the mean size is within the margin. Agreement between methods doesn't show that they're right.", "quantities": [{"quantity": "the binding energy against the free atoms or radicals, in eV, with the Fermi level at mid-gap in the material that each member names", "methods_and_checks": [{"for": ["0%: a dangling bond on Ga, backed by three N, with GaN"], "about": "Plane-wave PAW DFT, with waves that fade out about a cutoff of 510 eV and end at 561, the one k-point (¼, ¼, ¼) and 0.01 eV of Gaussian smearing. The meta-GGA r²SCAN and the screened hybrid HSE06 each relaxed all the atoms, at a fixed lattice. The learned potential PET-MAD proposed the forms. Each defect is in its lowest held charge, and a group such as OH is whole unless a note says otherwise. A layer's band edges are calculated apart, in the same functional on a k-mesh, and lined up by the potential at its inner atoms. They are the bulk material's, and lack a thin layer's confinement, though a monolayer's are those of the lone sheet. A crystal's have r²SCAN's shift from spin–orbit coupling, which nothing else has, and a glass's lie in the tails of its bands. Against 10 measured activation energies of H₂'s reaction with dangling bonds and of the H's loss, with zero-point terms, HSE06 was 0.35 eV off on average (16% of their size). That missed our marks, but beat predicting no change between like cases. The others' mean misses were: HISS 0.36 eV (17%), r²SCAN 0.39 eV (18%). At the Si and Ge of a channel, its barriers counted from H₂ in the gas were on average 0.33 eV too low (21%), and its energies to free an H atom 0.48 eV too high (18%). Some of the measured barriers count from H₂ dissolved in the oxide, which could move that first error by 0.1 eV (6%) either way. Those are all in Si, SiGe, SiC or SiO₂, and no other material's, passivant's or step's energy was checked. r²SCAN's anharmonic X–H stretches were on average 2.6% from 12 measured ones, some of them on free surfaces. That failed our check, as it did no better between like cases than predicting no change. Against 10 measured levels of dangling bonds at Si and SiC under SiO₂, HSE06 was 0.58 eV off on average (28% of the gap). That failed our check, as it did no better between like cases than predicting no change. On Si its +1/0 levels were on average 0.31 eV too low (28%), and its 0/−1 levels 0.13 eV too high (12%). On SiC those of a C adatom over a second-layer C, which may not be the measured centre, were 2.01 eV too high (62%). On the hollow site, which was tried afterwards, its +1/0 level was 0.43 eV too low (13%), and its 0/−1 level 0.92 eV too high (28%). Against 46 measured levels of main-group defects in bulk crystals, placed in the middle of such stacks' channels, HSE06 gave a value for 43, and was 0.13 eV off on average (7% of the gap). That missed our marks, but beat predicting no change between like cases. Against 24 measured levels of transition metals placed likewise, HSE06 was 0.18 eV off on average (13% of the gap). That passed our check. Against 9 measured levels in insulators, which are less surely assigned, HSE06 gave a value for 7, and was 0.54 eV off on average (8% of the insulator's calculated gap), mostly too low. That missed our marks, but beat predicting no change between like cases. Against 36 measured valence offsets at insulators, HSE06 was 0.73 eV off on average (36% of their size), mostly too low. That missed our marks, but beat predicting no change between like cases. HSE06's isotropic hyperfine couplings were a median of 22% from 9 measured ones. That missed our marks, but beat predicting no change between like cases. For Si₃N₄ on the polar faces of GaN, the HSE06 barrier for holes from amorphous Si₃N₄ into GaN, at its (0001) face, is 0.10 eV (23%) over the median of 4 laboratories' measurements, which span 1.6 eV. For Si₃N₄ on the polar faces of GaN, the HSE06 barrier for holes from GaN into amorphous Si₃N₄, at its (000-1) face, is 0.51 eV (11% of the latter layer's calculated gap) under the median of 2 laboratories' measurements. At the nitride's K centre (a dangling bond on Si with three N behind it), HSE06 had the neutral's spin on that Si, as measured, at 6 of 6 sites, and the measured negative U at 2 of 6 sites (with no value at 1). The mean of its two levels was 1.22 eV too low (27% of the gap). This is no independent check. "}, {"for": ["25%: a dangling bond on Al, backed by three N, with Al₀.₂₅Ga₀.₇₅N"], "about": "Plane-wave PAW DFT, with waves that fade out about a cutoff of 510 eV and end at 561, the one k-point (¼, ¼, ¼) and 0.01 eV of Gaussian smearing. The meta-GGA r²SCAN and the screened hybrid HSE06 each relaxed all the atoms, at a fixed lattice. The learned potential PET-MAD proposed the forms. Each defect is in its lowest held charge, and a group such as OH is whole unless a note says otherwise. A layer's band edges are calculated apart, in the same functional on a k-mesh, and lined up by the potential at its inner atoms. They are the bulk material's, and lack a thin layer's confinement, though a monolayer's are those of the lone sheet. A crystal's have r²SCAN's shift from spin–orbit coupling, which nothing else has, and a glass's lie in the tails of its bands. Against 10 measured activation energies of H₂'s reaction with dangling bonds and of the H's loss, with zero-point terms, HSE06 was 0.35 eV off on average (16% of their size). That missed our marks, but beat predicting no change between like cases. The others' mean misses were: HISS 0.36 eV (17%), r²SCAN 0.39 eV (18%). At the Si and Ge of a channel, its barriers counted from H₂ in the gas were on average 0.33 eV too low (21%), and its energies to free an H atom 0.48 eV too high (18%). Some of the measured barriers count from H₂ dissolved in the oxide, which could move that first error by 0.1 eV (6%) either way. Those are all in Si, SiGe, SiC or SiO₂, and no other material's, passivant's or step's energy was checked. r²SCAN's anharmonic X–H stretches were on average 2.6% from 12 measured ones, some of them on free surfaces. That failed our check, as it did no better between like cases than predicting no change. Against 10 measured levels of dangling bonds at Si and SiC under SiO₂, HSE06 was 0.58 eV off on average (28% of the gap). That failed our check, as it did no better between like cases than predicting no change. On Si its +1/0 levels were on average 0.31 eV too low (28%), and its 0/−1 levels 0.13 eV too high (12%). On SiC those of a C adatom over a second-layer C, which may not be the measured centre, were 2.01 eV too high (62%). On the hollow site, which was tried afterwards, its +1/0 level was 0.43 eV too low (13%), and its 0/−1 level 0.92 eV too high (28%). Against 46 measured levels of main-group defects in bulk crystals, placed in the middle of such stacks' channels, HSE06 gave a value for 43, and was 0.13 eV off on average (7% of the gap). That missed our marks, but beat predicting no change between like cases. Against 24 measured levels of transition metals placed likewise, HSE06 was 0.18 eV off on average (13% of the gap). That passed our check. Against 9 measured levels in insulators, which are less surely assigned, HSE06 gave a value for 7, and was 0.54 eV off on average (8% of the insulator's calculated gap), mostly too low. That missed our marks, but beat predicting no change between like cases. Against 36 measured valence offsets at insulators, HSE06 was 0.73 eV off on average (36% of their size), mostly too low. That missed our marks, but beat predicting no change between like cases. HSE06's isotropic hyperfine couplings were a median of 22% from 9 measured ones. That missed our marks, but beat predicting no change between like cases. For Si₃N₄ on the polar faces of Al₀.₂₅Ga₀.₇₅N, the HSE06 barrier for holes from Al₀.₂₅Ga₀.₇₅N into amorphous Si₃N₄, at its (0001) face, is 0.83 eV (19% of the latter layer's calculated gap) under one laboratory's measurement. For Si₃N₄ on the polar faces of Al₀.₂₅Ga₀.₇₅N, the HSE06 barrier for electrons from Al₀.₂₅Ga₀.₇₅N into amorphous Si₃N₄, at its (0001) face, is 0.70 eV (94%) over one laboratory's measurement. At the nitride's K centre (a dangling bond on Si with three N behind it), HSE06 had the neutral's spin on that Si, as measured, at 6 of 6 sites, and the measured negative U at 2 of 6 sites (with no value at 1). The mean of its two levels was 1.22 eV too low (27% of the gap). This is no independent check. "}], "members": [{"member": "0%: a dangling bond on Ga, backed by three N, with GaN", "note": "At mid-gap HSE06 has the charge +1 when bare, and 0 with the passivant. The stack was built round an H atom at this site, so a larger passivant may have less room than one that was there as the insulator grew.", "HSE06": 1.75, "HISS": 1.94, "r²SCAN": 2.06}, {"member": "25%: a dangling bond on Al, backed by three N, with Al₀.₂₅Ga₀.₇₅N", "note": "At mid-gap HSE06 has the charge +1 when bare, and 0 with the passivant. The stack was built round an H atom at this site, so a larger passivant may have less room than one that was there as the insulator grew.", "HSE06": 2.17, "HISS": 2.34, "r²SCAN": 2.52}], "agreement": {"margin": 0.05, "all methods": {"on_each_member's_sign": {"agree": 2, "disagree": 0}, "on_each_pair's_order": {"agree": 1, "disagree": 0}}, "HISS against HSE06": {"on_each_member's_sign": {"agree": 2, "disagree": 0}, "on_each_pair's_order": {"agree": 1, "disagree": 0}, "mean_difference": 0.18, "mean_absolute_difference_as_percent_of_the_mean_size": 9.2, "mean_absolute_difference_in_changes_between_members_as_percent_of_their_mean_size": 4.8}, "r²SCAN against HSE06": {"on_each_member's_sign": {"agree": 2, "disagree": 0}, "on_each_pair's_order": {"agree": 1, "disagree": 0}, "mean_difference": 0.33, "mean_absolute_difference_as_percent_of_the_mean_size": 16.8, "mean_absolute_difference_in_changes_between_members_as_percent_of_their_mean_size": 9.5}}}, {"quantity": "the energy that passivation takes up, in eV, with atoms exchanged with their elements and the Fermi level at mid-gap in the material that each member names", "methods_and_checks": [{"for": ["0%: a dangling bond on Ga, backed by three N, with GaN"], "about": "Plane-wave PAW DFT, with waves that fade out about a cutoff of 510 eV and end at 561, the one k-point (¼, ¼, ¼) and 0.01 eV of Gaussian smearing. The meta-GGA r²SCAN and the screened hybrid HSE06 each relaxed all the atoms, at a fixed lattice. The learned potential PET-MAD proposed the forms. Each defect is in its lowest held charge, and a group such as OH is whole unless a note says otherwise. A layer's band edges are calculated apart, in the same functional on a k-mesh, and lined up by the potential at its inner atoms. They are the bulk material's, and lack a thin layer's confinement, though a monolayer's are those of the lone sheet. A crystal's have r²SCAN's shift from spin–orbit coupling, which nothing else has, and a glass's lie in the tails of its bands. Against 10 measured activation energies of H₂'s reaction with dangling bonds and of the H's loss, with zero-point terms, HSE06 was 0.35 eV off on average (16% of their size). That missed our marks, but beat predicting no change between like cases. The others' mean misses were: HISS 0.36 eV (17%), r²SCAN 0.39 eV (18%). At the Si and Ge of a channel, its barriers counted from H₂ in the gas were on average 0.33 eV too low (21%), and its energies to free an H atom 0.48 eV too high (18%). Some of the measured barriers count from H₂ dissolved in the oxide, which could move that first error by 0.1 eV (6%) either way. Those are all in Si, SiGe, SiC or SiO₂, and no other material's, passivant's or step's energy was checked. r²SCAN's anharmonic X–H stretches were on average 2.6% from 12 measured ones, some of them on free surfaces. That failed our check, as it did no better between like cases than predicting no change. Against 10 measured levels of dangling bonds at Si and SiC under SiO₂, HSE06 was 0.58 eV off on average (28% of the gap). That failed our check, as it did no better between like cases than predicting no change. On Si its +1/0 levels were on average 0.31 eV too low (28%), and its 0/−1 levels 0.13 eV too high (12%). On SiC those of a C adatom over a second-layer C, which may not be the measured centre, were 2.01 eV too high (62%). On the hollow site, which was tried afterwards, its +1/0 level was 0.43 eV too low (13%), and its 0/−1 level 0.92 eV too high (28%). Against 46 measured levels of main-group defects in bulk crystals, placed in the middle of such stacks' channels, HSE06 gave a value for 43, and was 0.13 eV off on average (7% of the gap). That missed our marks, but beat predicting no change between like cases. Against 24 measured levels of transition metals placed likewise, HSE06 was 0.18 eV off on average (13% of the gap). That passed our check. Against 9 measured levels in insulators, which are less surely assigned, HSE06 gave a value for 7, and was 0.54 eV off on average (8% of the insulator's calculated gap), mostly too low. That missed our marks, but beat predicting no change between like cases. Against 36 measured valence offsets at insulators, HSE06 was 0.73 eV off on average (36% of their size), mostly too low. That missed our marks, but beat predicting no change between like cases. HSE06's isotropic hyperfine couplings were a median of 22% from 9 measured ones. That missed our marks, but beat predicting no change between like cases. For Si₃N₄ on the polar faces of GaN, the HSE06 barrier for holes from amorphous Si₃N₄ into GaN, at its (0001) face, is 0.10 eV (23%) over the median of 4 laboratories' measurements, which span 1.6 eV. For Si₃N₄ on the polar faces of GaN, the HSE06 barrier for holes from GaN into amorphous Si₃N₄, at its (000-1) face, is 0.51 eV (11% of the latter layer's calculated gap) under the median of 2 laboratories' measurements. At the nitride's K centre (a dangling bond on Si with three N behind it), HSE06 had the neutral's spin on that Si, as measured, at 6 of 6 sites, and the measured negative U at 2 of 6 sites (with no value at 1). The mean of its two levels was 1.22 eV too low (27% of the gap). This is no independent check. "}, {"for": ["25%: a dangling bond on Al, backed by three N, with Al₀.₂₅Ga₀.₇₅N"], "about": "Plane-wave PAW DFT, with waves that fade out about a cutoff of 510 eV and end at 561, the one k-point (¼, ¼, ¼) and 0.01 eV of Gaussian smearing. The meta-GGA r²SCAN and the screened hybrid HSE06 each relaxed all the atoms, at a fixed lattice. The learned potential PET-MAD proposed the forms. Each defect is in its lowest held charge, and a group such as OH is whole unless a note says otherwise. A layer's band edges are calculated apart, in the same functional on a k-mesh, and lined up by the potential at its inner atoms. They are the bulk material's, and lack a thin layer's confinement, though a monolayer's are those of the lone sheet. A crystal's have r²SCAN's shift from spin–orbit coupling, which nothing else has, and a glass's lie in the tails of its bands. Against 10 measured activation energies of H₂'s reaction with dangling bonds and of the H's loss, with zero-point terms, HSE06 was 0.35 eV off on average (16% of their size). That missed our marks, but beat predicting no change between like cases. The others' mean misses were: HISS 0.36 eV (17%), r²SCAN 0.39 eV (18%). At the Si and Ge of a channel, its barriers counted from H₂ in the gas were on average 0.33 eV too low (21%), and its energies to free an H atom 0.48 eV too high (18%). Some of the measured barriers count from H₂ dissolved in the oxide, which could move that first error by 0.1 eV (6%) either way. Those are all in Si, SiGe, SiC or SiO₂, and no other material's, passivant's or step's energy was checked. r²SCAN's anharmonic X–H stretches were on average 2.6% from 12 measured ones, some of them on free surfaces. That failed our check, as it did no better between like cases than predicting no change. Against 10 measured levels of dangling bonds at Si and SiC under SiO₂, HSE06 was 0.58 eV off on average (28% of the gap). That failed our check, as it did no better between like cases than predicting no change. On Si its +1/0 levels were on average 0.31 eV too low (28%), and its 0/−1 levels 0.13 eV too high (12%). On SiC those of a C adatom over a second-layer C, which may not be the measured centre, were 2.01 eV too high (62%). On the hollow site, which was tried afterwards, its +1/0 level was 0.43 eV too low (13%), and its 0/−1 level 0.92 eV too high (28%). Against 46 measured levels of main-group defects in bulk crystals, placed in the middle of such stacks' channels, HSE06 gave a value for 43, and was 0.13 eV off on average (7% of the gap). That missed our marks, but beat predicting no change between like cases. Against 24 measured levels of transition metals placed likewise, HSE06 was 0.18 eV off on average (13% of the gap). That passed our check. Against 9 measured levels in insulators, which are less surely assigned, HSE06 gave a value for 7, and was 0.54 eV off on average (8% of the insulator's calculated gap), mostly too low. That missed our marks, but beat predicting no change between like cases. Against 36 measured valence offsets at insulators, HSE06 was 0.73 eV off on average (36% of their size), mostly too low. That missed our marks, but beat predicting no change between like cases. HSE06's isotropic hyperfine couplings were a median of 22% from 9 measured ones. That missed our marks, but beat predicting no change between like cases. For Si₃N₄ on the polar faces of Al₀.₂₅Ga₀.₇₅N, the HSE06 barrier for holes from Al₀.₂₅Ga₀.₇₅N into amorphous Si₃N₄, at its (0001) face, is 0.83 eV (19% of the latter layer's calculated gap) under one laboratory's measurement. For Si₃N₄ on the polar faces of Al₀.₂₅Ga₀.₇₅N, the HSE06 barrier for electrons from Al₀.₂₅Ga₀.₇₅N into amorphous Si₃N₄, at its (0001) face, is 0.70 eV (94%) over one laboratory's measurement. At the nitride's K centre (a dangling bond on Si with three N behind it), HSE06 had the neutral's spin on that Si, as measured, at 6 of 6 sites, and the measured negative U at 2 of 6 sites (with no value at 1). The mean of its two levels was 1.22 eV too low (27% of the gap). This is no independent check. "}], "members": [{"member": "0%: a dangling bond on Ga, backed by three N, with GaN", "note": "At mid-gap HSE06 has the charge +1 when bare, and 0 with the passivant. The stack was built round an H atom at this site, so a larger passivant may have less room than one that was there as the insulator grew.", "HSE06": -0.27, "HISS": -0.59, "r²SCAN": -0.57}, {"member": "25%: a dangling bond on Al, backed by three N, with Al₀.₂₅Ga₀.₇₅N", "note": "At mid-gap HSE06 has the charge +1 when bare, and 0 with the passivant. The stack was built round an H atom at this site, so a larger passivant may have less room than one that was there as the insulator grew.", "HSE06": -0.69, "HISS": -0.99, "r²SCAN": -1.03}], "agreement": {"margin": 0.05, "all methods": {"on_each_member's_sign": {"agree": 2, "disagree": 0}, "on_each_pair's_order": {"agree": 1, "disagree": 0}}, "HISS against HSE06": {"on_each_member's_sign": {"agree": 2, "disagree": 0}, "on_each_pair's_order": {"agree": 1, "disagree": 0}, "mean_difference": -0.31, "mean_absolute_difference_as_percent_of_the_mean_size": 64.6, "mean_absolute_difference_in_changes_between_members_as_percent_of_their_mean_size": 4.8}, "r²SCAN against HSE06": {"on_each_member's_sign": {"agree": 2, "disagree": 0}, "on_each_pair's_order": {"agree": 1, "disagree": 0}, "mean_difference": -0.32, "mean_absolute_difference_as_percent_of_the_mean_size": 66.7, "mean_absolute_difference_in_changes_between_members_as_percent_of_their_mean_size": 9.5}}}]}